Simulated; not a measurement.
{"formula": "Sr2SeCl2", "space_group": "R-3m", "property": "one free layer's structure and bands, and the energy to peel it off the crystal", "method": {"name": "r²SCAN+rVV10, with HSE06 for the gap that is marked so", "program": "dft", "known_error": "In our tests its exfoliation energies lay within the wide scatter of measurements for three crystals and 35% under the one measurement for a fourth, the gaps of 11 monolayers were on average a fifth narrower than tunnelling spectra give on a substrate (which itself narrows them), and the ionisation energies of three dichalcogenides were within 0.15 eV of the usual values on a substrate, so that with the narrow gaps their affinities came out 0.4 to 0.6 eV too large, while wide-gap BN's ionisation energy was 1.5 eV too small. Those tests were all without HSE06."}, "notes": ["The layer's values leave out spin–orbit coupling.", "The shortest contact between the crystal's layers is Cl–Cl.", "The layer was relaxed with about 14 Å of vacuum between its images, keeping its symmetry, and wasn't tested for distortions or unstable vibrations. Its cell is converged to about 0.3% by its stress, with any steps made between relaxations in fixed cells.", "The space group and the ground state are the bulk crystal's, as are the sizes of the errors in the later notes, though their warnings about the method hold for the layer too.", "The remaining notes are on the crystal's structure and ground state.", "The gap in r²SCAN+rVV10 is typically 20 to 30% too narrow, by our tests."], "caution": "Some of these results are doubtful; see the notes after them.", "values": {"exfoliation_energy_meV_per_Å2": 9.8, "exfoliation_energy_meV_per_atom": 33, "exfoliation_energy_from_a_better_stacking_meV_per_Å2": 14.9, "layer_band_gap_eV": 4.0, "layer_gap_is_direct": false, "layer_least_direct_gap_eV": 4.38, "layer_valence_top_at": "Γ", "layer_conduction_bottom_at": "M", "layer_band_gap_hse06_eV": 4.55, "layer_ionisation_energy_eV": 6.67, "layer_electron_affinity_eV": 2.67, "layer_magnetic_order": "none", "layer_thickness_between_outermost_nuclei_Å": 6.41, "layer_strain_when_freed_percent": -0.1, "layer_spacing_in_the_crystal_Å": 9.18, "shortest_contact_between_layers_Å": 3.79}, "structure": {"free_layer": {"layer_group_in_its_standard_setting": "p-3m1", "cell": {"a": 4.404, "b": 4.404, "gamma": 120.0}, "columns": ["element", "x", "y", "height_Å"], "atoms": [["Sr", 0.6667, 0.3333, -1.817], ["Sr", 0.3333, 0.6667, 1.817], ["Se", 0.0, 0.0, 0.0], ["Cl", 0.3333, 0.6667, -3.204], ["Cl", 0.6667, 0.3333, 3.204]], "relaxed_in": "r²SCAN+rVV10"}, "bulk_crystal": {"cell": {"a": 4.411, "c": 27.538}, "sites": [["Sr", "6c", 0, 0, 0.3991], ["Se", "3a", 0, 0, 0], ["Cl", "6c", 0, 0, 0.2175]], "relaxed_in": "r²SCAN+rVV10", "starting_structure": "a calculated one from the Alexandria database"}}, "ground_state": {"method": "r²SCAN+rVV10", "program": "dft", "energy_above_hull_meV_per_atom": 67, "magnetic_order": "none"}, "notes_on_the_results": {"notes": ["By an estimate from runs of rigid layers, the crystal would gain 5.0 meV/Å² by sliding its layers to another stacking.", "Where the edges lie is less sure than the gap, since other valleys may come close.", "In HSE06, by the DFT code, at the same positions and without spin–orbit coupling, the layer's gap is 4.55 eV, indirect by 0.40 eV. The crystal's gap in HSE06 is 4.44 eV.", "The remaining notes are on the crystal's structure and ground state.", "Another structure of this formula, one from Alexandria in space group P-3m1, lies 32 meV per atom below the crystal."]}, "run_times": {"this_property": ["r²SCAN+rVV10 single point, 7 runs (5 atoms): from 6 s to 10 s (both of those: 75 k-points) on 4 vCPUs (Intel Xeon), summing to 54 s.", "r²SCAN+rVV10 relaxation in a fixed cell, 3 runs (5 atoms, 25 k-points, cell with vacuum): from 10 s (3 steps) to 11 s (5 steps) on 4 vCPUs (Intel Xeon), summing to 31 s.", "r²SCAN+rVV10 single point with band energies, 2 runs (5 atoms, 25 k-points, cell with vacuum): 14 s (bands at 32 k-points) and 16 s (bands at 50 k-points) on 4 vCPUs (Intel Xeon).", "HSE06 single point with band energies, 2 runs (5 atoms, bands at 2 k-points): 13 s (49 k-points) and 14 s (25 k-points, cell with vacuum) on 16 vCPUs (Intel Xeon).", "Together these used 15 vCPU-minutes."]}}